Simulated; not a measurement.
{"property": "capture of carriers at a defect's level", "host": "crystalline InGaZnO₄, with Ga and Zn ordered in rows", "formula": "InGaZnO4", "space_group": "P2/m", "defect": "N on a site of O next to a vacancy of Ga", "symbol": "N_O–v_Ga", "level": "(+2/+1)", "series": ["Capture at the levels of N_O–v_Ga in crystalline InGaZnO₄, with Ga and Zn ordered in rows", "Capture at the (+2/+1) level of N_O in crystalline InGaZnO₄, with Ga and Zn ordered in rows, alone and with a neighbouring defect", "Capture at the (+2/+1) level of v_Ga in crystalline InGaZnO₄, with Ga and Zn ordered in rows, alone and with a neighbouring defect"], "method": "Every value is calculated by DFT, and not measured, in our plane-wave PAW DFT code. Each is under its method's name: the screened hybrid HSE06; DD-r²SCAN, which is r²SCAN with a share of 1/ε∞ = 0.247 of unscreened exact exchange; the middle-range hybrid HISS; or plain r²SCAN, whose gap is too narrow. The cell has 168 sites, on r²SCAN's lattice, with one mean-value k-point and smooth cutoffs centred on 510 eV (HSE06 and HISS) and 540 eV (DD-r²SCAN and r²SCAN). Each charge's start came from a search of many sites, shapes and spins in r²SCAN and HSE06, on an earlier build. HSE06 relaxed those starts. To find two states that a downhill path joins, one charge's structure is then given the other charge and relaxed. Each method relaxed both states at those spins, and followed each along the line through the minima, with closed shells kept unpolarised. Lower electronic states were searched for at both minima's structures, and not at the other points. The points take a looser SCF tolerance than the default, which moved a test's energy by under 0.2 meV. Where the carrier leaves its orbital on the defect, the difference of the two curves is extended as a straight line. Levels have Kumagai and Oba's correction (Phys. Rev. B 89, 195205), and count from that method's own band edges. The ions beyond the cell are added, as a second vibration that a point charge displaces, to the relaxation energies, Huang–Rhys factors, light, barriers and cross-sections. Cross-sections follow Alkauskas, Yan and Van de Walle (Phys. Rev. B 90, 075202), on each method's anharmonic curves. All take HSE06's electron–phonon coupling with the bands within 26 meV of the edge, uncorrected for the cell's charge, and a point charge's Sommerfeld factor at HSE06's harmonic mean mass. That analysis is by our own code. There is no spin–orbit coupling, dispersion term, vibrational entropy or narrowing of the gap by vibrations.", "lab_check": {"result": "This kind missed most of the marks that were set before it was compared with measurements. Only its levels passed. The figures are HSE06's, mostly for Si, Ge and GaN, and no gate oxide or silicon nitride was checked.", "levels": "Passed in HSE06 and DD-r²SCAN, and missed in the other two. 55 of 57 were found, and missed by 0.13 eV on average (10% of the gap), and by up to 0.67. DD-r²SCAN's missed by 0.13, HISS's by 0.18 and r²SCAN's by 0.28. Differences within a host missed by 0.14 eV, which is 90% of their mean size, though those over 0.2 eV had the right sign in 93% of pairs. The only three in oxides (Ga₂O₃ and ZnO) were all about 0.4 eV too shallow (34 to 71% of their depth). HSE06's gaps of GaN and AlN are 8% too narrow, and the other hybrids' 5 to 16% too wide. Oxides' gaps may be further off.", "relaxation_energies": "Missed. 20 were too large by 0.17 eV on average (53% of the measured mean), as an offset and not a factor, and the other hybrids' were larger still. In GaN about 0.07 eV of that comes from how the measured ones are defined. Changes within a host were good to 28%, and those over 0.1 eV had the right sign in 96% of pairs. Ten phonon energies were 37% too low, largely as they leave out the ions beyond the cell.", "light": "Missed. All 16 energies were too low, by 0.45 eV on average (17%; DD-r²SCAN's missed by 12% and HISS's by 11%) and by up to 1.3 in ZnO, though changes over 0.2 eV within a host all had the right sign. Ten widths in GaN were within 11% on average, but their order was unreliable.", "cross_sections": "Missed badly. 30 of 44 got a value. The 16 that release under three times their relaxation energy were off by a median factor of 10, and by up to 10⁵. The other 14 were off by a median factor of about 6,000, and by up to 10¹⁰ or more, nearly all too low, as were all 7 at attractive centres.", "barriers": "Missed. The cross-sections' own had a value for only 11, which missed by 0.02 eV on average, or as much as their size. Of the 16 classical barriers on the curves, 8 were under 0.1 eV, and the rest were 0.12 to 2.3 eV. So a high barrier or a small cross-section here doesn't show that the real capture is slow."}, "known_error": "A random sample, of 69 levels of 25 defects, was repeated in HSE06 in a cell about twice as large, at one k-point. In gaps over 2 eV the levels moved by 0.3% of the gap on average, the relaxation energies by 1.5% of their mean and the barriers by 5% of theirs. In narrower gaps those were 1.3%, 7% and 27%, the last mostly in a few cases. Cross-sections typically moved under twofold, but at worst by over 10⁵ (in Ge). By the later, fuller set of those repeats, about one in nine distances between the minima, and one in seven Huang–Rhys factors, moved by 10% or more. Searching 26 crossings in all coordinates changed their barriers by about 20% of their mean, and lowered 5 by over 0.1 eV. In a small cell, VASP's HSE06 repeated 172 sums of the two relaxation energies to 0.3% of their mean in the wider gaps, and to 0.5% in the narrower. In one more it ended in another electronic state, and was 55% higher. A barrier that rests on an extended curve is rough. Searching 61 defects again, with three times the random moves, found a lower state at 7 of their 183 stable charges (4%).", "definitions": "Q is the mass-weighted distance along the straight line from the higher charge's minimum (x = 0) to the lower's (x = 1). A charge's relaxation energy is its energy at the other's structure above its own minimum. Its phonon energy is from the cell's curvature along Q about that minimum, and its Huang–Rhys factor counts the phonons in its relaxation. A barrier on the curves is the least classical energy at which the two states meet, with the carrier at its band's edge. Tunnelling or a crossing off the line can make a real activation energy far lower, and a repulsive centre's field adds to it. Marcus's is (released − λ)²/4λ, for the mean relaxation energy λ, where the two are within twofold. A capture is inverted if it releases more than the final charge's relaxation energy. Light's energies are vertical ones, between the level and that band's edge. They're given where they lie in the gap and both charges keep the carrier on the defect, and don't show that it glows. A width is at half height, for a Gaussian. It takes one vibration along the line for all those in the cell, and so is narrower than they would give wherever soft and stiff ones both take part. A cross-section is for direct capture by many phonons alone, into one final structure, and is the coefficient over √(3kT/m), with the density-of-states mass. It leaves out capture through excited or hydrogen-like states, other vibrations, Auger capture and light, so a real one can be far larger. The carrier is taken to be in its band, though many oxides trap holes by themselves. A host's atom between the sites, with an empty site beside it, has sometimes just swung aside by about 1 Å, with its bonds whole. A small v is a vacancy.", "notes_with_values_in_HSE06_unless_they_name_another_method": ["Some of these results are doubtful; see the notes after them."], "band_gap_eV": {"HSE06": 3.02, "DD-r²SCAN": 4.08, "HISS": 4.04, "r²SCAN": 1.79}, "level_above_valence_band_eV": {"HSE06": 2.03, "DD-r²SCAN": 2.45, "HISS": 2.49, "r²SCAN": 1.05}, "distance_between_the_minima_u½Å": {"HSE06": 3.42, "DD-r²SCAN": 3.49, "HISS": 3.57, "r²SCAN": 3.16}, "longest_move_of_an_atom_Å": {"HSE06": 0.27, "DD-r²SCAN": 0.27, "HISS": 0.28, "r²SCAN": 0.24}, "part_of_each_relaxation_energy_from_ions_beyond_the_cell_eV": 0.26, "states": [{"charge": 2, "net_spin_μB": 0, "structure_in_HSE06": "One O lies between the sites, with 1 N at 1.21 Å, 2 O at 2.11 to 2.70 Å, 1 Zn at 2.60 Å and 1 In at 2.70 Å. One N lies between the sites, with 2 O at 1.21 to 1.29 Å. A 4-fold site of O is empty, 1.54 Å from the O and 1.31 Å from the N. A 5-fold site of Ga is empty, 1.23 Å from the O and 1.13 Å from the N. A 4-fold site of O is empty, 1.51 Å from the O and 2.55 Å from the N. Those two atoms are 1.21 Å apart.", "relaxation_energy_eV": {"HSE06": 1.47, "DD-r²SCAN": 1.56, "HISS": 1.63, "r²SCAN": 1.17}, "phonon_energy_meV": {"HSE06": 28, "DD-r²SCAN": 29, "HISS": 28, "r²SCAN": 28}, "Huang_Rhys_factor": {"HSE06": 47.0, "DD-r²SCAN": 49.0, "HISS": 52.0, "r²SCAN": 36.0}}, {"charge": 1, "net_spin_μB": 1, "structure_in_HSE06": "One O lies between the sites, with 1 N at 1.29 Å, 2 O at 2.23 to 2.68 Å, 1 In at 2.36 Å and 1 Zn at 2.58 Å. One N lies between the sites, with 2 O at 1.29 to 1.40 Å and 1 In at 2.33 Å. A 4-fold site of O is empty, 1.41 Å from the O and 1.20 Å from the N. A 5-fold site of Ga is empty, 1.36 Å from the O and 1.38 Å from the N. A 4-fold site of O is empty, 1.62 Å from the O and 2.71 Å from the N. Those two atoms are 1.29 Å apart.", "relaxation_is_a_rough_one_from_an_extended_curve_in": "HSE06 and r²SCAN", "relaxation_energy_eV": {"HSE06": 1.56, "DD-r²SCAN": 1.64, "HISS": 1.72, "r²SCAN": 1.23}, "phonon_energy_meV": {"HSE06": 34, "DD-r²SCAN": 35, "HISS": 35, "r²SCAN": 34}, "Huang_Rhys_factor": {"HSE06": 42.0, "DD-r²SCAN": 43.0, "HISS": 45.0, "r²SCAN": 32.0}}], "electron_capture": {"reaction": "N_O–v_Ga(+2) + e⁻ → N_O–v_Ga(+1)", "centre": "attractive", "energy_released_eV": {"HSE06": 0.99, "DD-r²SCAN": 1.63, "HISS": 1.55, "r²SCAN": 0.74}, "barrier_rests_on_an_extended_curve_in": "HSE06 and r²SCAN", "barrier_on_the_curves_eV": {"HSE06": 0.05, "DD-r²SCAN": 0.0, "HISS": 0.0, "r²SCAN": 0.06}, "Marcus's_barrier_eV": {"HSE06": 0.05, "DD-r²SCAN": 0.0, "HISS": 0.0, "r²SCAN": 0.04}, "absorbed_light_that_frees_the_carrier_eV": {"HSE06": 2.46, "DD-r²SCAN": 3.19, "HISS": 3.18}, "doubts_on_the_cross_section": "An attractive centre often captures much faster through its hydrogen-like states.", "direct_multiphonon_cross_section_at_300_K_cm²": {"HSE06": 1.1e-15, "DD-r²SCAN": 1e-14, "HISS": 7.8e-15, "r²SCAN": 9.1e-16}, "its_range_among_the_hybrids_in_decades": 1.0, "in_HSE06": {"coupling_eV_per_u½Å": 0.0074, "coupling_taken_at": "N_O–v_Ga(+1)", "Sommerfeld_factor_at_300_K": 14.0, "coefficient_at_300_K_cm³_per_s": 2.6e-08, "cross_section_cm²": {"150 K": 1.1e-15, "450 K": 1e-15}, "its_activation_energy_near_300_K_eV": 0.0}}, "hole_capture": {"reaction": "N_O–v_Ga(+1) + h⁺ → N_O–v_Ga(+2)", "centre": "repulsive", "energy_released_eV": {"HSE06": 2.03, "DD-r²SCAN": 2.45, "HISS": 2.49, "r²SCAN": 1.05}, "barrier_on_the_curves_eV": {"HSE06": 0.07, "r²SCAN": 0.0}, "Marcus's_barrier_eV": {"HSE06": 0.04, "DD-r²SCAN": 0.11, "HISS": 0.1, "r²SCAN": 0.0}, "emitted_light_eV": {"HSE06": 0.56, "DD-r²SCAN": 0.9, "HISS": 0.86}, "its_width_at_0_K_eV": {"DD-r²SCAN": 0.55, "HISS": 0.57}, "doubts_on_the_cross_section": "In HSE06 the curves cross close to the minimum at which the coupling was taken, where a coupling that is linear in the move vanishes, so the cross-section may be off tenfold or more, mostly by being too small.", "direct_multiphonon_cross_section_at_300_K_cm²": {"HSE06": 5.1e-21, "DD-r²SCAN": 7.1e-22, "HISS": 1.2e-21}, "its_range_among_the_hybrids_in_decades": 0.9, "in_HSE06": {"coupling_eV_per_u½Å": 0.0084, "coupling_taken_at": "N_O–v_Ga(+1)", "Sommerfeld_factor_at_300_K": 0.00055, "coefficient_at_300_K_cm³_per_s": 4.2e-14, "cross_section_cm²": {"150 K": 2.7e-22, "450 K": 2.3e-20}, "its_activation_energy_near_300_K_eV": 0.1}}, "agreement_between_methods": {"the_level_lies": {"in the gap's upper half": "HSE06, DD-r²SCAN, HISS and r²SCAN"}, "the_lower_barrier_on_the_curves_is": {"neither, within 0.05 eV or both too high": "HSE06", "the electron's": "DD-r²SCAN and HISS", "the hole's": "r²SCAN"}, "the_electron's_capture_is": {"not inverted": "HSE06, DD-r²SCAN, HISS and r²SCAN"}, "the_hole's_capture_is": {"inverted": "HSE06, DD-r²SCAN and HISS", "not inverted": "r²SCAN"}, "range_of_λ_among_the_hybrids_as_percent_of_its_mean": 10}, "atoms_in_HSE06": {"orbital_that_takes_the_carrier": "By Löwdin's projections at x = 0.5 and one k-point, which can make like atoms differ, it has 46% on N1 (mostly p), 26% on O1 (mostly p) and 11% on O2 (mostly p), and 0% on the half of the atoms that is furthest from the defect.", "bonds_and_near_distances_that_change_most_Å_from_+2_to_+1": ["In3–N1 2.743 → 2.334", "In1–O1 2.696 → 2.360", "Ga2–O2 2.139 → 1.968", "O3–O2 3.348 → 3.497", "O4–O2 2.881 → 2.997", "O2–N1 1.285 → 1.397", "O8–Ga3 2.303 → 2.215", "O1–N1 1.209 → 1.288", "O4–O3 2.953 → 2.989"], "columns": "atom | place at x = 0, in Å from the defect's middle | move to x = 1, in Å | moments at x = 0 and 1, in μB | Bader charges likewise", "nearest_atoms": ["N1 | -0.91 -0.03 0.21 | -0.07 0.10 0.24 | 0.00 0.52 | 0.55 0.17", "O1 | 0.22 0.39 0.10 | 0.04 -0.01 0.19 | 0.00 0.28 | -0.61 -0.73", "O2 | -1.76 0.47 -0.62 | -0.02 0.09 0.03 | 0.00 0.08 | -0.75 -0.86", "O3 | -0.28 -2.52 -0.92 | 0.01 -0.06 -0.03 | 0.00 0.00 | -1.30 -1.30", "Zn1 | 1.35 2.63 -0.57 | -0.04 -0.06 0.01 | 0.00 0.00 | 1.35 1.35", "Zn2 | 3.17 -0.56 -0.58 | -0.01 0.00 -0.01 | 0.00 0.00 | 1.34 1.34", "O4 | -0.24 -0.35 -2.93 | 0.01 -0.03 -0.05 | 0.00 0.00 | -1.31 -1.31", "Ga1 | 1.29 0.50 -3.29 | 0.01 -0.01 0.00 | 0.00 0.00 | 1.95 1.95", "In1 | 1.48 0.61 2.47 | -0.06 0.00 -0.14 | 0.00 0.01 | 1.96 1.98", "In2 | -0.33 -2.51 2.55 | -0.01 0.02 -0.01 | 0.00 0.00 | 1.95 1.95", "In3 | -2.11 0.57 2.60 | 0.04 0.00 -0.15 | 0.00 0.03 | 1.95 1.95", "O5 | 2.83 -0.41 -2.67 | 0.01 -0.01 -0.01 | 0.00 0.00 | -1.33 -1.33", "O6 | 1.27 2.29 -2.68 | 0.00 -0.02 0.00 | 0.00 0.00 | -1.33 -1.33", "O7 | 1.25 -1.32 3.28 | 0.00 0.02 -0.01 | 0.00 0.00 | -1.29 -1.29", "Ga2 | -1.96 2.60 -0.64 | 0.00 -0.08 0.03 | 0.00 0.02 | 1.99 1.99", "O8 | 1.42 0.57 5.67 | -0.01 -0.01 0.06 | 0.00 0.00 | -1.34 -1.33", "Ga3 | 1.39 0.56 7.98 | 0.01 -0.01 -0.03 | 0.00 0.00 | 1.99 1.99"]}, "curves_in_HSE06": {"columns": "x | Q in u½Å | the cell's energy in eV above its own minimum, of N_O–v_Ga(+2) | of N_O–v_Ga(+1). Brackets mark a point that the curve leaves out, as one charge's electrons are changing their state there or before it, and a dash one that wasn't obtained.", "points": ["-1.64 | -5.61 | 2.578 | –", "-1.17 | -4.02 | 1.383 | –", "-0.75 | -2.57 | 0.587 | –", "-0.35 | -1.20 | 0.132 | (1.354)", "0.00 | 0.00 | 0.000 | (1.157)", "0.25 | 0.86 | 0.071 | 0.765", "0.50 | 1.71 | 0.289 | 0.362", "0.75 | 2.57 | 0.665 | 0.096", "1.00 | 3.42 | 1.207 | 0.000", "1.31 | 4.47 | 2.101 | 0.168", "1.57 | 5.38 | 3.077 | 0.630", "1.83 | 6.25 | 4.227 | 1.436", "2.07 | 7.09 | (5.605) | 2.645"]}, "host_crystal": {"primitive_cell_Å": ["6.6346 0.0248 0.0275", "-1.6479 2.8543 0.0000", "1.6985 0.9806 8.6074"], "supercell_matrix": [[-2, -3, 1], [0, 3, -1], [-1, -3, -1]], "nearest_image_Å": 13.2, "means_over_directions_in_r²SCAN": {"optical_permittivity": 4.05, "static_permittivity": 11.9, "mean_longitudinal_optical_phonon_meV": 70}, "masses_of_one_band_and_valley_in_HSE06": {"electron": {"density_of_states": 0.25, "harmonic_mean": 0.25}, "hole": {"density_of_states": 2.1, "harmonic_mean": 1.7}}}, "notes_on_the_results": {"notes_with_values_in_HSE06_unless_they_name_another_method": ["In N_O–v_Ga(+2), N has left its site.", "In N_O–v_Ga(+1), N has left its site."]}, "run_times": ["HSE06 relaxation and search for lower electronic states in our DFT code, 3 runs (167 atoms): 29 to 37 s each on one H100.", "HSE06 in our DFT code: both charges' relaxations, the points of both curves, and the searches for lower electronic states (167 atoms): 196 s on one H100.", "HSE06 relaxation of the perfect supercell, and band edges in the primitive cell, in our DFT code (168 atoms): 20 s on one H200.", "HSE06 electron–phonon couplings with the band edges in our DFT code (167 atoms): 157 s on one H100.", "DD-r²SCAN in our DFT code: both charges' relaxations, the points of both curves, and the searches for lower electronic states (167 atoms): 257 s on one H100.", "DD-r²SCAN relaxation of the perfect supercell, and band edges in the primitive cell, in our DFT code (168 atoms): 27 s on one H200.", "HISS in our DFT code: both charges' relaxations, the points of both curves, and the searches for lower electronic states (167 atoms): 343 s on one H100.", "HISS relaxation of the perfect supercell, and band edges in the primitive cell, in our DFT code (168 atoms): 41 s on one H200.", "r²SCAN in our DFT code: both charges' relaxations, the points of both curves, and the searches for lower electronic states (167 atoms): 1,295 s on 32 vCPUs (AMD EPYC 9755).", "r²SCAN relaxation of the perfect supercell, and band edges in the primitive cell, in our DFT code (168 atoms): 18 s on 32 vCPUs (AMD EPYC)."]}